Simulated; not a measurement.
{"material": "amorphous Al₅₆Hf₄₄ oxynitride with 5% N", "family": "amorphous high-κ oxides", "design": {"base": "Al", "second": "Hf", "second_percent": 44, "third": null, "third_percent": 0, "fourth": null, "fourth_percent": 0, "nitrogen": 5}, "nominal_atomic_percent": {"Al": 20.91, "Hf": 16.43, "N": 3.13, "O": 59.53}, "method": "The learned potential PET-MAD-S 1.6 cooled 6 melts of about 100 atoms (starting temperature 4100 to 4500 K) at 91 to 98 K/ps, with its pressure corrected to DFT's, to 45% of their starting temperature, and then to 300 K in a few ps. r²SCAN+rVV10 then relaxed each glass's atoms and volume at 0 K. Springs kept the hot anions from pairing. So fast a quench leaves more disorder than a real glass has, and the composition may really crystallise or unmix. VASP then calculated the cells in r²SCAN+rVV10 at one k-point, without spin. A cell counts as relaxed if no force is over 0.15 eV/Å. A learned potential proposes how the ions follow a strain or a field, and directions in which it slides are pinned. That can leave one cell's modulus a fifth too high. The moduli are Voigt's averages, an upper bound. Neighbours are counted within 1.32 times the cation's usual distance to its three nearest anions, and their means are over the cations. The mean bond length averages each kind of bond's median. The formation energy is from the elements' crystals and molecules, whose runs had their own cutoff and k-meshes, with no correction. The electrons' responses are plain r²SCAN's. The spectrum is of independent electrons on a finer mesh, with the empty bands raised by HSE06's shift. Tauc's line is fitted where α is 30,000 to 200,000 per cm, and no gap is given where it ends well below the cells' lowest transitions. The index is at 633 nm, from ε∞ in a finite field, with that spectrum's dispersion.", "check_against_measurements": {"summary": "Against measurements on dense films and bulk glasses of oxides and oxynitrides, this method's mean error, and its root-mean-square error in a change, were: density 1% low and 5% (45 cases); Young's modulus 18% low and 21% (29 cases); index 1% high and 3% (34 cases); dielectric constant κ 3% low and 37% (76 cases); Tauc gap 13% low and 23% (31 cases, and 1 with no value). Over amorphous materials of all sorts, they were 1% high and 2% for 50 bond lengths, and 1% high and 13% for 53 coordination numbers. No formation energy or thermal conductivity was compared.", "properties": {"density": {"bar": "met", "least_change_taken_as_resolved": "12%"}, "Young's modulus": {"bar": "missed, with an error in a change of 21% (23% among films), against a bar of 11% and 64% for predicting no change", "least_change_taken_as_resolved": "26%"}, "refractive index": {"bar": "missed, with an error in a change of 4.1% among films, against a bar of 3.5% and 19% for predicting no change", "least_change_taken_as_resolved": "7%"}, "dielectric constant κ": {"bar": "missed, with an error in a change of 37% (45% among films), against a bar of 15% and 90% for predicting no change", "least_change_taken_as_resolved": "57%"}, "Tauc gap": {"bar": "missed, with an error in a change of 23%, against a bar of 9% and 39% for predicting no change", "least_change_taken_as_resolved": "26%"}, "mean bond length": {"bar": "missed, with an error in a change of 2.7% among films, against a bar of 2% and 22% for predicting no change", "least_change_taken_as_resolved": "4%"}, "mean coordination number": {"bar": "missed, with an error in a change of 13% (15% among films), against a bar of 10% and 69% for predicting no change", "least_change_taken_as_resolved": "17%"}}}, "density_g_per_cm3": {"mean": 6.485, "standard_error": 0.067, "cells": 6}, "youngs_modulus_gpa": {"mean": 156.45, "standard_error": 5.923, "cells": 6}, "refractive_index": {"mean": 1.912, "standard_error": 0.01, "cells": 4}, "static_dielectric_constant": {"mean": 13.076, "standard_error": 0.128, "cells": 4}, "tauc_gap_ev": {"mean": 4.933, "standard_error": 0.172, "cells": 4}, "mean_coordination": {"mean": 5.348, "standard_error": 0.061, "cells": 6}, "mean_bond_length_angstrom": {"mean": 1.968, "standard_error": 0.004, "cells": 6}, "formation_energy_ev_per_atom": {"mean": -3.336, "standard_error": 0.007, "cells": 6}, "reuss_lower_bound_on_youngs_modulus_gpa": 136.199, "neighbours": {"Al": {"N": {"number": 0.216, "median_distance_angstrom": 1.865}, "O": {"number": 4.336, "median_distance_angstrom": 1.809}}, "Hf": {"N": {"number": 0.434, "median_distance_angstrom": 2.101}, "O": {"number": 5.919, "median_distance_angstrom": 2.111}}, "N": {"Al": {"number": 1.421, "median_distance_angstrom": 1.865}, "Hf": {"number": 2.263, "median_distance_angstrom": 2.101}}, "O": {"Al": {"number": 1.518, "median_distance_angstrom": 1.809}, "Hf": {"number": 1.641, "median_distance_angstrom": 2.111}}}, "spectrum": {"note": "Near and below the gap it includes the defect states that so fast a quench leaves.", "photon_energy_ev": [3.9, 4.4, 4.9, 5.4, 5.9, 6.4, 6.9, 7.4, 7.9], "epsilon_2": [0.0, 0.0, 0.015, 0.143, 0.406, 0.905, 1.646, 2.51, 3.137]}, "notes_on_the_results": {"remarks": ["HSE06's highest filled and lowest empty levels at Γ, which may be a defect's, lie 4.75, 4.72, 5.37, 4.58 eV apart in the cells. It puts the six levels on each side of the gap 1.05 eV further apart, on average, than r²SCAN does.", "Tauc's line is fitted to the cells' mean r²SCAN spectrum of independent electrons, raised by that much, where α is 30,000 to 200,000 cm⁻¹. α first reaches 10,000 cm⁻¹ at 5.35 eV and 100,000 cm⁻¹ at 6.25 eV.", "The cells' own indices are 1.911, 1.921, 1.885, 1.930, and those cells' mean density is 6.406 g/cm³."]}, "run_times": ["melt and quench on the learned potential PET-MAD-S 1.6 (with VASP's single points, to correct its pressure), 5 runs (99 to 102 atoms): 5,836 to 6,720 s each on 4 vCPUs (AMD EPYC).", "r²SCAN+rVV10 relaxation in VASP, 6 runs (99 to 102 atoms): 244 to 546 s each on 16 vCPUs (AMD EPYC, Intel Xeon).", "r²SCAN response to a field in VASP, 4 runs (99 to 102 atoms): 622 to 1,605 s each on 16 vCPUs (AMD EPYC, Intel Xeon).", "r²SCAN+rVV10 force constants in VASP, 4 runs (99 to 102 atoms): 482 to 753 s each on 16 vCPUs (AMD EPYC).", "r²SCAN+rVV10 elastic constants in VASP, 6 runs (99 to 102 atoms): 681 to 1,346 s each on 16 vCPUs (AMD EPYC, Intel Xeon).", "HSE06 levels in VASP, 4 runs (99 to 102 atoms): 141 to 233 s each on 16 vCPUs (AMD EPYC, Intel Xeon).", "r²SCAN optical spectrum in VASP, 4 runs (99 to 102 atoms): 379 to 750 s each on 16 vCPUs (AMD EPYC, Intel Xeon).", "melt and quench on the learned potential PET-MAD-S 1.6 (102 atoms): 3,575 s on 4 vCPUs (Intel Xeon)."]}